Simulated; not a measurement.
{"formula": "Ge2Se3", "space_group": "R-3m", "property": "relaxed structure and formation energy", "method": {"name": "r²SCAN+rVV10", "program": "dft", "known_error": "On layered crystals in our tests, it missed measured formation enthalpies by 0.08 eV per atom and volumes by 1.9% on average. Its competing phases and elements may have used any of our builds. Put on one zero, their energies agreed within 0.13 meV per atom in nine of ten, but about one magnetic run in fifty ended in another state."}, "notes": ["A learned potential took the relaxation's first steps, and DFT finished it. No distortion of lower symmetry was looked for, except any that an order of spins or orbitals brings, so the crystal may be unstable against one.", "The hull is built from a list of measured and predicted phases of these elements, in the same method. Most of those were relaxed by a learned potential and then loosely by DFT, which in a few left the potential's cell as it was.", "The states at the Fermi level are averaged over about 0.1 eV.", "A label such as Se1 counts that element's sites, in the structure's order.", "The formation energy is relative to diamond Ge and trigonal Se.", "Our list of phases has no other structure of this formula, so none was compared."], "values": {"formation_energy_eV_per_atom": -0.202, "energy_above_hull_meV_per_atom": 75, "cohesive_energy_eV_per_atom": 3.45, "band_gap_eV": 0.0, "states_at_fermi_level_per_eV_per_atom": 0.44, "unenhanced_sommerfeld_coefficient_mJ_per_K2_per_mol_of_atoms": 1.04, "density_g_per_cm3": 5.74, "volume_Å3_per_atom": 22.13, "magnetic_order": "none", "dimensions_of_bonding": 2, "is_polar": false, "nearest_neighbours_Å": {"Ge–Se": 2.57}, "neighbours": {"Ge": "6 Se (3 at 2.57 and 3 at 2.75 Å) [GeSe₆ octahedron, angles 85 to 93°]", "Se1": "6 Ge at 2.75 Å", "Se2": "3 Ge at 2.57 Å"}, "shortest_distances_of_other_pairs_Å": {"Ge–Ge": 3.72}, "lowest_mixture_of_other_formulas": [{"formula": "GeSe2", "space_group": "I-42d", "share_of_atoms": 0.6, "formation_energy_eV_per_atom": -0.301, "structure_is_from": "the Materials Project"}, {"formula": "GeSe", "space_group": "R-3m", "share_of_atoms": 0.4, "formation_energy_eV_per_atom": -0.242, "structure_is_from": "Alexandria"}], "energy_above_that_mixture_meV_per_atom": 75}, "measured": ["Measured on Ge2Se3 (amorphous): optical gap 1.8 eV."], "structure": {"cell": {"a": 3.715, "c": 27.766}, "sites": [["Ge", "6c", 0, 0, 0.3951], ["Se", "3a", 0, 0, 0], ["Se", "6c", 0, 0, 0.2208]], "relaxed_in": "r²SCAN+rVV10", "before_relaxation": {"source": "a calculated one from the Alexandria database", "space_group": "R-3m", "cell": {"a": 3.741, "c": 29.436}, "sites": [["Ge", "6c", 0, 0, 0.3933], ["Se", "3a", 0, 0, 0], ["Se", "6c", 0, 0, 0.2245]]}}, "notes_on_the_results": {"notes": ["Through its 6 Se, Ge shares edges with 9 Ge, and corners with 3 Ge (Ge–Se–Ge 180°).", "The strongest bonds, judged by their lengths, form layers, and the shortest contact between those is Se–Se at 3.69 Å.", "The GeSe in the mixture lies 29 meV per atom below a measured form, which is in space group Pnma (COD 1528768).", "No moments survive from a start with parallel spins."]}, "run_times": {"relaxation_and_ground_state": ["The learned potential PET-MAD, first guess at the structure, which DFT may not use (5 atoms): 10 s on 4 vCPUs (Intel Xeon).", "r²SCAN+rVV10 single point, 3 runs (5 atoms): from 6 s (432 k-points, spin-polarised, light settings) to 11 s (432 k-points, light settings) on 4 vCPUs, summing to 26 s.", "r²SCAN+rVV10 relaxation, 2 runs (5 atoms, 7 steps): 11 s (432 k-points) and 20 s (1,024 k-points) on 4 vCPUs (Intel Xeon 6975P-C).", "r²SCAN+rVV10 single point with band energies (5 atoms, 512 k-points, bands at 267 k-points): 21 s on 4 vCPUs (Intel Xeon Platinum 8488C).", "Together these used 5.9 vCPU-minutes."]}}